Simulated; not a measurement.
{"material": "amorphous Ti₅₅Hf₄₅ oxide", "nominal_atomic_percent": {"Hf": 15.0, "O": 66.67, "Ti": 18.33}, "how_its_cells_were_made": "The learned potential PET-MAD-S 1.6 cooled 6 melts of about 100 atoms (starting temperature 3700 to 4200 K) at 82 to 93 K/ps, with its pressure corrected to DFT's, to 45% of their starting temperature, and then to 300 K in a few ps. VASP, in r²SCAN+rVV10 without spin, then relaxed each glass's atoms and volume at 0 K. Springs kept the hot anions from pairing. So fast a quench leaves more disorder than a real glass has, and the composition may really crystallise or unmix.", "cell": "Number 1 of 5. One cell's values scatter about the glass's.", "atoms_in_the_cell": {"Hf": 15, "O": 66, "Ti": 18}, "structure": {"method": "A learned potential's quench, last relaxed in r²SCAN+rVV10 by our DFT code.", "cubic_cell_side_angstrom": 10.434, "positions_angstrom": {"Hf": [[7.06, 5.3, 3.2], [4.86, 8.34, 9.33], [1.16, 2.81, 3.51], [2.82, 5.83, 7.56], [10.28, 6.42, 3.77], [3.31, 2.54, 7.0], [2.45, 7.04, 1.68], [0.17, 7.55, 9.24], [0.12, 0.44, 9.17], [2.57, 0.47, 1.58], [8.45, 7.84, 1.48], [7.72, 5.99, 8.51], [4.5, 0.17, 4.68], [9.75, 4.77, 0.86], [0.85, 9.41, 3.89]], "O": [[2.63, 9.55, 4.96], [8.53, 5.83, 4.84], [0.81, 5.86, 1.9], [7.89, 3.81, 1.29], [3.53, 1.98, 9.05], [2.16, 3.84, 8.13], [2.45, 2.56, 1.32], [4.06, 6.76, 8.67], [10.16, 3.1, 2.05], [7.55, 4.45, 6.95], [5.94, 10.25, 8.81], [7.45, 3.49, 4.3], [8.32, 1.79, 6.36], [6.95, 1.15, 0.36], [10.19, 2.19, 8.22], [8.48, 10.37, 8.21], [1.72, 7.29, 3.83], [0.96, 4.02, 10.27], [0.87, 5.96, 8.24], [0.5, 9.13, 7.99], [4.42, 4.36, 7.53], [0.21, 4.56, 4.27], [10.27, 7.92, 5.26], [9.45, 1.4, 0.12], [9.08, 4.53, 9.25], [9.13, 6.63, 10.39], [3.45, 5.21, 0.55], [3.39, 9.45, 8.56], [3.89, 0.62, 6.56], [2.45, 7.78, 6.71], [10.31, 10.4, 5.63], [6.38, 0.59, 5.51], [6.09, 2.17, 8.02], [1.59, 0.3, 10.38], [8.12, 0.89, 2.83], [6.95, 9.21, 1.28], [6.98, 7.55, 3.5], [6.29, 6.58, 7.07], [1.54, 0.88, 7.51], [9.72, 2.33, 4.6], [6.25, 5.31, 9.6], [3.3, 5.76, 5.61], [5.42, 4.25, 2.52], [0.96, 0.77, 2.98], [3.37, 1.46, 3.52], [5.83, 1.62, 3.35], [4.1, 7.0, 3.13], [8.83, 5.97, 2.36], [2.79, 4.03, 3.47], [4.71, 3.09, 5.43], [4.97, 3.16, 0.16], [10.24, 3.96, 6.66], [1.69, 7.62, 10.41], [4.94, 8.45, 5.36], [5.11, 9.62, 2.98], [4.35, 7.99, 0.76], [6.41, 6.38, 1.49], [9.32, 9.13, 10.32], [1.71, 2.45, 5.58], [5.88, 5.67, 4.82], [7.7, 8.82, 5.99], [4.55, 0.54, 0.82], [2.2, 9.06, 2.24], [9.06, 7.36, 7.74], [9.86, 8.38, 2.72], [6.96, 8.03, 9.42]], "Ti": [[5.23, 1.6, 9.62], [2.48, 9.71, 7.1], [6.52, 7.53, 5.45], [0.22, 4.04, 8.46], [8.64, 2.12, 1.46], [4.31, 3.17, 3.61], [2.81, 3.48, 10.3], [7.02, 0.83, 7.25], [7.58, 9.76, 9.79], [7.65, 1.67, 4.47], [6.1, 0.46, 1.92], [0.1, 1.75, 6.34], [5.42, 7.87, 2.32], [9.04, 4.12, 5.37], [5.32, 4.9, 0.63], [5.83, 4.66, 6.39], [9.45, 8.79, 6.57], [3.21, 7.42, 5.0]]}}, "density": {"method": "The volume that VASP's r²SCAN+rVV10 gave after the learned potential's quench.", "known_error": "It was 4% from the measured density (root mean square) in 45 oxide glasses and dense films.", "g_per_cm3": 6.72}, "thermal_conductivity": {"method": "Calculated by the harmonic theory of Allen and Feldman, in r²SCAN+rVV10 without spin, by our plane-wave PAW DFT code. That relaxed the cell's atoms again at its volume, to 0.003 eV/Å, and found its force constants by perturbation theory, at 500 eV and Γ. They were interpolated to 4×4×4 wavevectors, with the long-ranged forces of the Born charges. A mode's diffusivity sums its couplings to the others by the heat flux, and we gave that sum's delta function a Gaussian's standard deviation of 1.2 meV, which is four spacings of the lower half of the modes. The modes have Bose–Einstein statistics, and the structure is frozen at every temperature. Anharmonicity, the long free paths of sound waves, any electrons' heat and a film's interfaces are left out.", "known_error": "It usually reads low, and it failed its check on films. For about 55 bulk oxide glasses at room temperature, it gave a median 0.8 of the measured value, and 0.65 to 1.1 for eight in ten. About a quarter of those were measured as diffusivities, which we multiplied by our own heat capacities. For 19 oxide and nitride films the median was 0.8 too, but that range was 0.5 to 1.6, and it predicted the changes between one laboratory's films no better than assuming none. In–Zn and In–Ga–Zn oxides read 0.45 to 0.75, and no oxide of Hf or Zr could be checked. Other temperatures are nearly unchecked, and the cold values can be much lower still, as Si₃N₄'s was at 100 K.", "at_300_k_w_per_m_k": 0.895, "along_x_y_and_z_at_300_k_w_per_m_k": [0.894, 0.887, 0.904], "by_temperature_w_per_m_k": {"100 K": 0.39, "150 K": 0.574, "200 K": 0.716, "250 K": 0.82, "300 K": 0.895, "400 K": 0.991, "500 K": 1.05, "600 K": 1.08}}, "dielectric_response": {"method": "Perturbation theory in r²SCAN+rVV10 by our DFT code, on a shifted 2×2×2 mesh, with the ions' part from the harmonic modes at Γ. One soft mode can dominate that part in a cell.", "known_error": "These weren't themselves checked against measurements. In 356 oxide cells both constants were a median 2% above those of a method in VASP, whose static constant erred by about 25% against measured oxides. That one was 1.6 to 1.8 times too high for five of nine films with much La or Zr, and only 0.4 to 0.6 of the four highest measured constants, those of Nb₂O₅, SrTa₂O₆, LaLuO₃ and a bismuth borate.", "electronic_dielectric_constant": 5.07, "static_dielectric_constant": 24.5, "mean_born_charges_e": {"Hf": 5.34, "O": -2.55, "Ti": 4.91}}, "notes_on_the_results": {"remarks": ["One melt gave no relaxation. The relaxation stalled."]}, "run_times": ["r²SCAN+rVV10 relaxation, perturbation theory with a field and Allen–Feldman sums in our DFT code (99 atoms): 631 s on 16 vCPUs (AMD EPYC)."]}